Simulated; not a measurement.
{"formula": "CsTlBr2", "space_group": "R-3m", "property": "electric field gradients and quadrupole couplings", "method": {"name": "r²SCAN+rVV10", "program": "dft", "known_error": "In our tests on 74 crystals, 83 quadrupole couplings of various elements lay typically 10% from the measured ones, and within 25% four times in five, though small ones can be far off."}, "notes": ["The gradients are for atoms at rest. Vzz is the tensor's principal value of largest size. A coupling is the size of eQVzz/h, for the isotope's tabulated quadrupole moment Q (Stone, IAEA, INDC(NDS)-0833, 2021).", "Spin–orbit coupling is left out, which can move the gradients at and beside Tl. In our tests it moved some heavy elements' by next to nothing, and Bi's in Bi₂Se₃ by over half.", "We haven't compared a gradient at Tl with measurement, so the known error doesn't cover it.", "The remaining notes are on the crystal's structure and ground state.", "Without spin–orbit coupling, the gap in r²SCAN+rVV10 of a halide of Tl or Pb is typically about 10% too narrow.", "With spin–orbit coupling a gap in r²SCAN+rVV10 is usually too narrow, so it needn't be nearer the real one than the gap without."], "structure": {"cell": {"a": 4.886, "c": 23.87}, "sites": [["Cs", "3a", 0, 0, 0], ["Tl", "3b", 0, 0, 0.5], ["Br", "6c", 0, 0, 0.242]], "relaxed_in": "r²SCAN+rVV10", "starting_structure": "a calculated one from the Alexandria database"}, "values": {"sites": {"Cs": {"Vzz_1e21_V_per_m2": -3.38, "asymmetry": 0.0, "isotope": "133Cs", "quadrupole_coupling_size_MHz": 0.28, "highest_NQR_line_MHz": 0.06}, "Tl": {"Vzz_1e21_V_per_m2": 2.65, "asymmetry": 0.0}, "Br": {"Vzz_1e21_V_per_m2": -0.43, "asymmetry": 0.0, "Vzz_axis": "along c", "isotope": "79Br", "quadrupole_coupling_size_MHz": 3.24, "highest_NQR_line_MHz": 1.62}}}, "ground_state": {"method": "r²SCAN+rVV10", "program": "dft", "energy_above_hull_meV_per_atom": 48, "magnetic_order": "none"}, "notes_on_the_results": {"notes": ["By Löwdin's projections, Br's p orbital along the axis of Vzz holds 1.80 electrons, and the two across it 1.80 each on average. These counts move charge from anions to cations, so they compare only between sites with like neighbours, and to about 0.03 electron. In our tests an imbalance of under 0.2 electron followed the gradient poorly."]}, "run_times": {"this_property": ["r²SCAN+rVV10 single point with electric field gradients (4 atoms, 256 k-points): 10 s on 4 vCPUs (Intel Xeon).", "r²SCAN+rVV10 single point (4 atoms, 256 k-points): 10 s on 4 vCPUs (Intel Xeon).", "Together these used 80 vCPU-seconds."]}}